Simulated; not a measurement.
{"formula": "BaLaInO4", "space_group": "Pca2_1", "property": "refractive index and optical absorption", "method": {"name": "r²SCAN by independent particles, moved to HSE06's gap, without excitons, local fields, phonons or spin–orbit coupling", "program": "dft", "known_error": "In our tests on 54 crystals with direct gaps over 1.2 eV, it missed the refractive index measured below the gap by 3% on average, while Abbe numbers were about a quarter too high, and absorption near the edge was often only half the measured."}, "notes": ["r²SCAN misplaces the f levels of La, so the transitions from or to them are unreliable.", "The remaining notes are on the crystal's structure and ground state.", "The gap in r²SCAN is typically 20 to 30% too narrow, by our tests."], "values": {"refractive_index_at_long_wavelengths": 2.0, "electronic_permittivity": 4.0, "refractive_index_at_589_nm": 2.05, "refractive_index_at_589_nm_by_polarisation": {"along a": 2.05, "along b": 2.05, "along c": 2.03}, "birefringence_at_long_wavelengths": 0.02, "birefringence_at_589_nm": 0.021, "abbe_number": 32, "onset_of_direct_absorption_at_1_per_μm_eV": 4.63, "onset_above_band_gap_eV": 0.46, "onset_of_direct_absorption_at_10_per_μm_eV": 5.3, "direct_absorption_at_589_nm_per_μm": 0, "efficiency_of_an_ideal_solar_cell_0.5_μm_thick_by_direct_absorption_percent": 0.0}, "structure": {"cell": {"a": 13.064, "b": 5.972, "c": 5.887}, "sites": [["Ba", "4a", 0.1461, 0.2316, 0], ["La", "4a", 0.1442, 0.6944, 0.4846], ["In", "4a", -0.0015, 0.2435, 0.4948], ["O", "4a", 0.0128, 0.4742, 0.7697], ["O", "4a", 0.0305, 0.9531, 0.6971], ["O", "4a", 0.164, 0.3048, 0.4589], ["O", "4a", 0.1759, 0.7519, 0.0818]], "relaxed_in": "r²SCAN", "starting_structure": "a calculated one from the Materials Project"}, "ground_state": {"method": "r²SCAN", "program": "dft", "energy_above_hull_meV_per_atom": 35, "magnetic_order": "none"}, "notes_on_the_results": {"notes": ["Every transition is moved up by 0.80 eV, which makes the least direct gap 4.16 eV, as in HSE06. That is also its band gap.", "The transition across r²SCAN's least direct gap, at Γ, is forbidden or nearly so: its Kane energy 2|p|²/m is under 0.01 eV. The first transition at that point whose mean Kane energy is 1 eV or more lies 0.58 eV higher.", "Direct absorption that is under 1 per μm, but can still matter in a thick piece, begins at the least direct gap of 4.16 eV.", "Some polarisation reaches 1 per μm at 4.44 eV, and at 4.72 eV all of them do, a spread of 0.28 eV. By axis, it is first reached at 4.44 eV along a, 4.72 eV along b and 4.69 eV along c.", "Up to 11 eV, the mean ε₂, smoothed by 0.1 eV, has a peak of 5.2 at 7.7 eV.", "The onsets share the error of HSE06's gap. In our tests on crystals other than halides to which it gave 4 to 6 eV, HSE06 missed 14 measured band gaps by 0.4 eV on average, nearly always too narrow, and 28 edges of absorption by as much, either way.", "The remaining notes are on the crystal's structure and ground state.", "The crystal lies 35 meV per atom above another structure of this formula, one built by analogy with a form of BaNdInO₄, in space group P2_1/c."]}, "run_times": {"this_property": ["HSE06 single point with band energies (28 atoms, 18 k-points, bands at 7 k-points): 41 s on 16 vCPUs (AMD EPYC).", "r²SCAN single point with independent-particle optics (28 atoms, 48 k-points, 24-point k-mesh for the optics, 278 bands, k·p interpolation between the k-points): 4.8 min on 4 vCPUs (Intel Xeon).", "r²SCAN single point with independent-particle optics (28 atoms, 48 k-points, 1 k-point for the optics, 115 empty bands): 1.8 min on 4 vCPUs (Intel Xeon).", "Together these used 37 vCPU-minutes."]}}